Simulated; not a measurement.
{"material": "amorphous La₀.₇Be₀.₃O₀.₈₂N₀.₃₅ on GaSb", "family": "amorphous insulators on silicon, germanium and other cubic channels", "design": {"channel": "GaSb", "host": "La", "guest": "Be", "share": 0.3, "nitrogen": 0.3}, "what": "one periodic stack of amorphous La₀.₇Be₀.₃O₀.₈₂N₀.₃₅ and GaSb(001), with two interfaces", "formula": "Be22Ga48La51N29O67Sb40", "method": "A stack is periodic, with two abrupt interfaces on GaSb(001), and has no native oxide, interlayer, hydrogen or fixed charge. Both of the channel's faces end in Ga. The insulator has just enough extra anions to take the electrons of the faces' cut bonds. The insulator was melted and quenched between the faces by the learned potential PET-MAD, with every mass set to 25 u, under restraints that keep the channel whole, its back bonds free of anions, the anions apart and the film unpolarised. Then r²SCAN relaxed it for up to about eight steps at one k-point, with the channel's inner planes held, and lined up the two sides by the potentials at their atoms. The insulator's edges are medians over 6 cells of the glass alone, which PET-MAD quenched and r²SCAN relaxed. They are from PBE0 with 1/ε∞ of exact exchange, in one snapshot of PET-MAD's zero-point and 300 K vibrations. The channel's edges are HSE06's at r²SCAN's lattice, with the valence edge raised as spin–orbit coupling raises r²SCAN's. The code is our DFT code, but for the channel's lattice and spin–orbit shift and the glass's ε∞, which are VASP's.", "check_against_measurements": {"summary": "This method failed its check, against internal photoemission from one group on 12 channels and photoemission from seven groups on silicon. Between channels, a change in the insulator's conduction edge over the channel's valence edge was 0.68 eV off (root mean square), where 0.5 was allowed and predicting no change gives 0.70. A change of insulator was 0.69 eV off for electrons, against 0.64, and 0.87 for holes, against 0.92. Without silica, both were about twice as far off as predicting no change. Against internal photoemission, the conduction edges of insulators other than silica lay 0.5 eV too low on silicon, on average, and 0.5 eV too high on germanium. Barriers for holes were 0.7 eV too high on average, and Al₂O₃'s and HfO₂'s on silicon 0.9 to 2.3 eV too high. Nine of the alloy channels weren't compared, SiGe among them. The channel's gap, which the barrier for electrons subtracts, is unchecked, as are the density, the permittivity and the bonds.", "properties": {}}, "caveats": ["The potential feels no long-range field, and it sets where the ions near the interface end up, and so the interface's dipole. Melting eight pairs again in r²SCAN moved their mean barriers by up to 0.7 eV, and the standard errors leave that out.", "A stack has a gap if r²SCAN gives it over 0.3 eV at its one k-point. The others are averaged in, and the mean is unsound if they are the majority.", "By our own rule, a cell is partly crystallised if its cations' strongest Bragg peak is over half a perfect crystal's. Glassy ones have 0.15 to 0.4 of it, and some lie between.", "The hybrid's gaps of these glasses can miss those of real films by about 2 eV either way. Silica's is 9.9 eV against a measured 8.9 (Afanas'ev and Stesmans, 2000)."], "this_stack": {"electron_barrier_ev": 1.644, "hole_barrier_ev": 1.257, "r2scan_gap_at_one_k_point_ev": 0.095}, "mean_of_all_stacks": {"electron_barrier_ev": 1.613, "hole_barrier_ev": 1.289, "percent_with_a_gap": 60.0}, "partly_crystallised": false, "strongest_bragg_peak_of_the_cations": 0.126, "mean_atom_of_the_channel_faces": {"bonds_to_insulator_anions": 1.812, "bonds_to_insulator_cations": 0.062, "bonds_along_the_face": 0.125, "share_with_under_four_bonds": 0.125}, "largest_force_left_ev_angstrom": 0.285, "quench_ps": 14.4, "structure_from_learned_potential": {"lattice_angstrom": [[12.272, 0.0, 0.0], [0.0, 12.272, 0.0], [0.0, 0.0, 34.919]], "sites_fractional": [["Ga", 0.0555, 0.0625, 0.4423], ["Ga", 0.2212, 0.1913, 0.4409], ["Ga", 0.0187, 0.499, 0.4366], ["Ga", 0.2492, 0.7669, 0.4275], ["Ga", 0.4587, 0.9409, 0.4492], ["Ga", 0.767, 0.2405, 0.4515], ["Ga", 0.5239, 0.5203, 0.4327], ["Ga", 0.7157, 0.7087, 0.4506], ["Sb", 0.1354, 0.3609, 0.3963], ["Sb", 0.3789, 0.1064, 0.3971], ["Sb", 0.115, 0.8926, 0.391], ["Sb", 0.3728, 0.6227, 0.3902], ["Sb", 0.6321, 0.3624, 0.3986], ["Sb", 0.8833, 0.1303, 0.3992], ["Sb", 0.6226, 0.8637, 0.4012], ["Sb", 0.8731, 0.6217, 0.3985], ["Ga", 0.9992, 0.2513, 0.352], ["Ga", 0.2531, 0.0015, 0.3492], ["Ga", 0.9958, 0.7467, 0.3518], ["Ga", 0.2465, 0.4941, 0.3505], ["Ga", 0.4995, 0.2466, 0.3531], ["Ga", 0.7483, 0.999, 0.356], ["Ga", 0.502, 0.7529, 0.3515], ["Ga", 0.7495, 0.4966, 0.3531], ["Sb", 0.125, 0.125, 0.3075], ["Sb", 0.375, 0.375, 0.3075], ["Sb", 0.125, 0.625, 0.3075], ["Sb", 0.375, 0.875, 0.3075], ["Sb", 0.625, 0.125, 0.3075], ["Sb", 0.875, 0.375, 0.3075], ["Sb", 0.625, 0.625, 0.3075], ["Sb", 0.875, 0.875, 0.3075], ["Ga", 0.0, 0.0, 0.2636], ["Ga", 0.25, 0.25, 0.2636], ["Ga", 0.0, 0.5, 0.2636], ["Ga", 0.25, 0.75, 0.2636], ["Ga", 0.5, 0.0, 0.2636], ["Ga", 0.75, 0.25, 0.2636], ["Ga", 0.5, 0.5, 0.2636], ["Ga", 0.75, 0.75, 0.2636], ["Sb", 0.125, 0.375, 0.2197], ["Sb", 0.375, 0.125, 0.2197], ["Sb", 0.125, 0.875, 0.2197], ["Sb", 0.375, 0.625, 0.2197], ["Sb", 0.625, 0.375, 0.2197], ["Sb", 0.875, 0.125, 0.2197], ["Sb", 0.625, 0.875, 0.2197], ["Sb", 0.875, 0.625, 0.2197], ["Ga", 0.0, 0.25, 0.1757], ["Ga", 0.25, 0.0, 0.1757], ["Ga", 0.0, 0.75, 0.1757], ["Ga", 0.25, 0.5, 0.1757], ["Ga", 0.5, 0.25, 0.1757], ["Ga", 0.75, 0.0, 0.1757], ["Ga", 0.5, 0.75, 0.1757], ["Ga", 0.75, 0.5, 0.1757], ["Sb", 0.125, 0.125, 0.1318], ["Sb", 0.375, 0.375, 0.1318], ["Sb", 0.125, 0.625, 0.1318], ["Sb", 0.375, 0.875, 0.1318], ["Sb", 0.625, 0.125, 0.1318], ["Sb", 0.875, 0.375, 0.1318], ["Sb", 0.625, 0.625, 0.1318], ["Sb", 0.875, 0.875, 0.1318], ["Ga", 0.0026, 0.9958, 0.0865], ["Ga", 0.2486, 0.2536, 0.089], ["Ga", 0.9963, 0.5003, 0.0865], ["Ga", 0.2435, 0.7585, 0.0889], ["Ga", 0.4927, 0.0089, 0.0867], ["Ga", 0.7493, 0.2501, 0.0864], ["Ga", 0.4998, 0.5013, 0.0893], ["Ga", 0.7539, 0.75, 0.0864], ["Sb", 0.1281, 0.3745, 0.0441], ["Sb", 0.3845, 0.1565, 0.0415], ["Sb", 0.1325, 0.8752, 0.0373], ["Sb", 0.3712, 0.6317, 0.0493], ["Sb", 0.6183, 0.3852, 0.0409], ["Sb", 0.8825, 0.1276, 0.0432], ["Sb", 0.6297, 0.8915, 0.0435], ["Sb", 0.882, 0.6294, 0.0402], ["Ga", 0.0274, 0.2304, 0.9985], ["Ga", 0.2356, 0.0516, 0.0021], ["Ga", 0.0631, 0.6984, 0.9906], ["Ga", 0.2487, 0.5135, 0.0036], ["Ga", 0.467, 0.3494, 0.9867], ["Ga", 0.7549, 0.0197, 0.9958], ["Ga", 0.5326, 0.7229, 0.0145], ["Ga", 0.7088, 0.5351, 0.9957], ["La", 0.5227, 0.9084, 0.6758], ["La", 0.034, 0.27, 0.8947], ["O", 0.2506, 0.6682, 0.8194], ["La", 0.9859, 0.7988, 0.4761], ["La", 0.3943, 0.5033, 0.8033], ["La", 0.501, 0.1785, 0.4854], ["La", 0.7919, 0.7663, 0.6778], ["La", 0.2857, 0.0702, 0.714], ["O", 0.6487, 0.7602, 0.9045], ["Be", 0.6982, 0.8462, 0.6068], ["La", 0.0839, 0.2681, 0.7841], ["Be", 0.8144, 0.2357, 0.7443], ["La", 0.3165, 0.8126, 0.9441], ["O", 0.4828, 0.0815, 0.7757], ["O", 0.9554, 0.701, 0.8245], ["O", 0.5358, 0.6345, 0.8389], ["La", 0.0909, 0.5642, 0.8021], ["N", 0.6094, 0.6098, 0.4655], ["La", 0.8006, 0.3298, 0.8344], ["O", 0.8046, 0.7034, 0.7438], ["O", 0.8252, 0.9414, 0.8067], ["O", 0.1143, 0.1166, 0.9779], ["La", 0.9451, 0.8171, 0.7667], ["La", 0.9697, 0.5096, 0.9408], ["Be", 0.6488, 0.5783, 0.8405], ["O", 0.9122, 0.6021, 0.6805], ["La", 0.2451, 0.0737, 0.8968], ["N", 0.2202, 0.2682, 0.8871], ["La", 0.8029, 0.707, 0.5523], ["La", 0.2719, 0.7748, 0.7542], ["N", 0.6879, 0.1108, 0.9605], ["O", 0.7415, 0.6347, 0.8189], ["Be", 0.1039, 0.2684, 0.5696], ["La", 0.1986, 0.9763, 0.6258], ["O", 0.6398, 0.4981, 0.7448], ["La", 0.5018, 0.1008, 0.954], ["La", 0.9685, 0.0049, 0.5537], ["Be", 0.7861, 0.509, 0.8955], ["La", 0.8383, 0.5146, 0.7351], ["O", 0.7987, 0.0989, 0.5404], ["O", 0.3694, 0.6668, 0.906], ["O", 0.2532, 0.5945, 0.5139], ["La", 0.6548, 0.0409, 0.8051], ["N", 0.3884, 0.717, 0.5565], ["N", 0.4578, 0.3531, 0.5502], ["N", 0.6715, 0.8881, 0.5638], ["Be", 0.7443, 0.206, 0.5247], ["O", 0.1851, 0.0601, 0.829], ["La", 0.6194, 0.7156, 0.767], ["La", 0.7016, 0.9608, 0.501], ["La", 0.9212, 0.44, 0.5329], ["La", 0.0815, 0.6945, 0.6802], ["O", 0.5522, 0.8814, 0.7926], ["O", 0.025, 0.3971, 0.7354], ["La", 0.3968, 0.7753, 0.8452], ["La", 0.666, 0.5256, 0.6154], ["N", 0.7687, 0.5088, 0.9467], ["N", 0.9462, 0.582, 0.5802], ["O", 0.3326, 0.9247, 0.8008], ["Be", 0.8658, 0.5982, 0.832], ["La", 0.5374, 0.588, 0.9124], ["La", 0.2445, 0.0989, 0.534], ["O", 0.4099, 0.9157, 0.7306], ["O", 0.3657, 0.8358, 0.638], ["La", 0.4657, 0.8982, 0.5657], ["La", 0.7762, 0.7998, 0.8527], ["O", 0.1529, 0.703, 0.4614], ["N", 0.5282, 0.29, 0.9431], ["O", 0.9593, 0.2092, 0.8342], ["O", 0.0116, 0.2766, 0.6712], ["O", 0.6249, 0.2127, 0.5427], ["N", 0.967, 0.8761, 0.7035], ["La", 0.6199, 0.4308, 0.511], ["La", 0.7759, 0.0535, 0.9035], ["La", 0.5249, 0.297, 0.8744], ["La", 0.9367, 0.0653, 0.6726], ["N", 0.9751, 0.7285, 0.9476], ["La", 0.4289, 0.6721, 0.493], ["N", 0.1575, 0.5907, 0.9707], ["La", 0.3502, 0.1765, 0.808], ["N", 0.6083, 0.646, 0.9793], ["La", 0.2996, 0.3962, 0.5145], ["Be", 0.4408, 0.0912, 0.6205], ["Be", 0.1279, 0.2268, 0.6671], ["O", 0.0147, 0.3487, 0.5792], ["O", 0.4567, 0.507, 0.6364], ["La", 0.7822, 0.7406, 0.9536], ["O", 0.9359, 0.2024, 0.7399], ["O", 0.9594, 0.3044, 0.9588], ["O", 0.7173, 0.7182, 0.615], ["O", 0.8693, 0.3979, 0.8925], ["O", 0.216, 0.4324, 0.7886], ["La", 0.482, 0.587, 0.7003], ["N", 0.1659, 0.7045, 0.5797], ["O", 0.2286, 0.2962, 0.5695], ["Be", 0.5033, 0.9988, 0.878], ["O", 0.7851, 0.4071, 0.6439], ["N", 0.2409, 0.2138, 0.7574], ["Be", 0.7831, 0.2988, 0.6673], ["O", 0.4466, 0.1126, 0.8781], ["O", 0.2339, 0.2931, 0.6654], ["La", 0.323, 0.6483, 0.618], ["O", 0.0924, 0.5219, 0.8872], ["La", 0.3646, 0.3268, 0.6155], ["O", 0.9184, 0.8876, 0.8829], ["O", 0.7745, 0.3182, 0.7131], ["Be", 0.117, 0.8167, 0.5595], ["O", 0.133, 0.1029, 0.6724], ["O", 0.8294, 0.9274, 0.9611], ["O", 0.855, 0.6145, 0.8825], ["O", 0.7317, 0.2181, 0.7776], ["La", 0.577, 0.3247, 0.7446], ["Be", 0.2101, 0.9688, 0.798], ["N", 0.3042, 0.2223, 0.484], ["O", 0.3924, 0.0861, 0.663], ["O", 0.1589, 0.5317, 0.6598], ["N", 0.784, 0.3122, 0.498], ["O", 0.4398, 0.4767, 0.4763], ["O", 0.0072, 0.9868, 0.4844], ["N", 0.1206, 0.9262, 0.7671], ["O", 0.0809, 0.1546, 0.553], ["La", 0.9839, 0.4587, 0.6322], ["O", 0.5317, 0.9983, 0.6169], ["O", 0.3193, 0.0119, 0.9594], ["La", 0.2643, 0.4589, 0.9081], ["O", 0.0282, 0.0816, 0.8985], ["La", 0.6899, 0.0907, 0.6027], ["N", 0.6354, 0.9648, 0.8708], ["O", 0.4922, 0.323, 0.8051], ["O", 0.3593, 0.8279, 0.4579], ["Be", 0.1502, 0.6024, 0.4881], ["O", 0.9031, 0.4916, 0.8066], ["N", 0.7102, 0.2235, 0.8804], ["O", 0.4305, 0.6539, 0.7637], ["O", 0.4141, 0.4268, 0.7317], ["La", 0.7433, 0.3068, 0.9431], ["N", 0.1952, 0.8738, 0.6901], ["La", 0.0567, 0.7205, 0.885], ["Be", 0.0941, 0.9071, 0.7185], ["N", 0.7943, 0.7874, 0.4864], ["N", 0.1707, 0.8694, 0.909], ["O", 0.0954, 0.6698, 0.7462], ["N", 0.4923, 0.9914, 0.4994], ["O", 0.4212, 0.4571, 0.8734], ["Be", 0.2594, 0.6822, 0.5471], ["O", 0.7248, 0.9216, 0.643], ["O", 0.5115, 0.2078, 0.6084], ["Be", 0.0344, 0.674, 0.5696], ["O", 0.3468, 0.0641, 0.5878], ["Be", 0.9784, 0.2971, 0.7128], ["O", 0.3518, 0.4383, 0.9727], ["Be", 0.2982, 0.8102, 0.6749], ["La", 0.2251, 0.4153, 0.7139], ["La", 0.0207, 0.9396, 0.9452], ["O", 0.784, 0.1794, 0.6524], ["Be", 0.5794, 0.864, 0.8969], ["O", 0.001, 0.999, 0.6182], ["Be", 0.4475, 0.9488, 0.7736], ["N", 0.9928, 0.7916, 0.5434], ["N", 0.4501, 0.8939, 0.9], ["La", 0.9961, 0.0174, 0.8361], ["N", 0.0515, 0.5147, 0.4869], ["O", 0.6709, 0.1266, 0.4649], ["Be", 0.5318, 0.2591, 0.5677], ["N", 0.6028, 0.7406, 0.6989], ["N", 0.7162, 0.5232, 0.5545], ["O", 0.1654, 0.9335, 0.5593], ["O", 0.3145, 0.6905, 0.6895], ["O", 0.673, 0.4849, 0.8699]]}, "structure_after_r2scan": {"lattice_angstrom": [[12.272, 0.0, 0.0], [0.0, 12.272, 0.0], [0.0, 0.0, 34.919]], "sites_fractional": [["Ga", 0.0639, 0.0529, 0.4406], ["Ga", 0.218, 0.192, 0.441], ["Ga", 0.0252, 0.5197, 0.4369], ["Ga", 0.2385, 0.7435, 0.4249], ["Ga", 0.4397, 0.9276, 0.4503], ["Ga", 0.754, 0.2239, 0.452], ["Ga", 0.5232, 0.5153, 0.4319], ["Ga", 0.7188, 0.705, 0.4508], ["Sb", 0.1331, 0.3636, 0.3968], ["Sb", 0.3806, 0.1026, 0.3957], ["Sb", 0.1171, 0.885, 0.3905], ["Sb", 0.3754, 0.6157, 0.3887], ["Sb", 0.6325, 0.3583, 0.3984], ["Sb", 0.8831, 0.1239, 0.4015], ["Sb", 0.6135, 0.8675, 0.4002], ["Sb", 0.8686, 0.6223, 0.3961], ["Ga", 0.9968, 0.2491, 0.3534], ["Ga", 0.2512, 0.9995, 0.3492], ["Ga", 0.9933, 0.7468, 0.3513], ["Ga", 0.2436, 0.4906, 0.3502], ["Ga", 0.4996, 0.2455, 0.3532], ["Ga", 0.749, 0.9998, 0.3566], ["Ga", 0.5007, 0.7516, 0.351], ["Ga", 0.7461, 0.4926, 0.3527], ["Sb", 0.125, 0.125, 0.3075], ["Sb", 0.375, 0.375, 0.3075], ["Sb", 0.125, 0.625, 0.3075], ["Sb", 0.375, 0.875, 0.3075], ["Sb", 0.625, 0.125, 0.3075], ["Sb", 0.875, 0.375, 0.3075], ["Sb", 0.625, 0.625, 0.3075], ["Sb", 0.875, 0.875, 0.3075], ["Ga", 0.0, 0.0, 0.2636], ["Ga", 0.25, 0.25, 0.2636], ["Ga", 0.0, 0.5, 0.2636], ["Ga", 0.25, 0.75, 0.2636], ["Ga", 0.5, 0.0, 0.2636], ["Ga", 0.75, 0.25, 0.2636], ["Ga", 0.5, 0.5, 0.2636], ["Ga", 0.75, 0.75, 0.2636], ["Sb", 0.125, 0.375, 0.2197], ["Sb", 0.375, 0.125, 0.2197], ["Sb", 0.125, 0.875, 0.2197], ["Sb", 0.375, 0.625, 0.2197], ["Sb", 0.625, 0.375, 0.2197], ["Sb", 0.875, 0.125, 0.2197], ["Sb", 0.625, 0.875, 0.2197], ["Sb", 0.875, 0.625, 0.2197], ["Ga", 0.0, 0.25, 0.1757], ["Ga", 0.25, 0.0, 0.1757], ["Ga", 0.0, 0.75, 0.1757], ["Ga", 0.25, 0.5, 0.1757], ["Ga", 0.5, 0.25, 0.1757], ["Ga", 0.75, 0.0, 0.1757], ["Ga", 0.5, 0.75, 0.1757], ["Ga", 0.75, 0.5, 0.1757], ["Sb", 0.125, 0.125, 0.1318], ["Sb", 0.375, 0.375, 0.1318], ["Sb", 0.125, 0.625, 0.1318], ["Sb", 0.375, 0.875, 0.1318], ["Sb", 0.625, 0.125, 0.1318], ["Sb", 0.875, 0.375, 0.1318], ["Sb", 0.625, 0.625, 0.1318], ["Sb", 0.875, 0.875, 0.1318], ["Ga", 0.0018, 0.9955, 0.0866], ["Ga", 0.2483, 0.2537, 0.0897], ["Ga", 0.996, 0.4997, 0.0871], ["Ga", 0.2457, 0.7576, 0.0892], ["Ga", 0.4915, 0.0104, 0.0871], ["Ga", 0.7471, 0.2516, 0.0868], ["Ga", 0.5003, 0.5015, 0.0895], ["Ga", 0.7545, 0.7503, 0.0868], ["Sb", 0.1263, 0.3727, 0.0455], ["Sb", 0.3825, 0.1571, 0.0418], ["Sb", 0.1326, 0.874, 0.0389], ["Sb", 0.3721, 0.6308, 0.0491], ["Sb", 0.6187, 0.3862, 0.0413], ["Sb", 0.8769, 0.1256, 0.0447], ["Sb", 0.6282, 0.8916, 0.0449], ["Sb", 0.8801, 0.6276, 0.0411], ["Ga", 0.0212, 0.2294, 0.0012], ["Ga", 0.2312, 0.0531, 0.0032], ["Ga", 0.0597, 0.6971, 0.9937], ["Ga", 0.2471, 0.511, 0.0052], ["Ga", 0.4645, 0.3442, 0.9884], ["Ga", 0.7517, 0.0154, 0.9971], ["Ga", 0.5351, 0.723, 0.0149], ["Ga", 0.7118, 0.5367, 0.9969], ["La", 0.5224, 0.8883, 0.6773], ["La", 0.0273, 0.2614, 0.8973], ["O", 0.2566, 0.6655, 0.8198], ["La", 0.9869, 0.7957, 0.4779], ["La", 0.3943, 0.5048, 0.8042], ["La", 0.4935, 0.1687, 0.4884], ["La", 0.7959, 0.7518, 0.6785], ["La", 0.2831, 0.0669, 0.7114], ["O", 0.6392, 0.7639, 0.9041], ["Be", 0.6958, 0.8285, 0.608], ["La", 0.0728, 0.2359, 0.7808], ["Be", 0.8126, 0.2256, 0.7442], ["La", 0.3126, 0.8202, 0.9437], ["O", 0.4769, 0.0868, 0.7755], ["O", 0.9559, 0.6988, 0.826], ["O", 0.5375, 0.6336, 0.8391], ["La", 0.0947, 0.5526, 0.806], ["N", 0.61, 0.6081, 0.4634], ["La", 0.8044, 0.3289, 0.8353], ["O", 0.8074, 0.703, 0.7454], ["O", 0.827, 0.9444, 0.8091], ["O", 0.1049, 0.1133, 0.9816], ["La", 0.9521, 0.815, 0.767], ["La", 0.973, 0.5069, 0.9421], ["Be", 0.6496, 0.5753, 0.8417], ["O", 0.9108, 0.5864, 0.6818], ["La", 0.2576, 0.0684, 0.8932], ["N", 0.2136, 0.2593, 0.8939], ["La", 0.8015, 0.691, 0.552], ["La", 0.2733, 0.7741, 0.753], ["N", 0.6852, 0.1076, 0.9619], ["O", 0.7431, 0.6288, 0.8199], ["Be", 0.1163, 0.2579, 0.5725], ["La", 0.1951, 0.9854, 0.6236], ["O", 0.6431, 0.4939, 0.7455], ["La", 0.5008, 0.1002, 0.9543], ["La", 0.9748, 0.0057, 0.555], ["Be", 0.786, 0.5076, 0.8975], ["La", 0.8462, 0.5107, 0.7387], ["O", 0.8019, 0.0814, 0.5394], ["O", 0.3755, 0.6792, 0.9063], ["O", 0.248, 0.5932, 0.5074], ["La", 0.65, 0.0441, 0.8055], ["N", 0.3843, 0.689, 0.5566], ["N", 0.4629, 0.3288, 0.5447], ["N", 0.6614, 0.8727, 0.5656], ["Be", 0.7385, 0.1857, 0.5259], ["O", 0.1781, 0.0652, 0.8263], ["La", 0.6205, 0.7102, 0.767], ["La", 0.6879, 0.9488, 0.5041], ["La", 0.9154, 0.4151, 0.5329], ["La", 0.0823, 0.6827, 0.6818], ["O", 0.5534, 0.8845, 0.7906], ["O", 0.0152, 0.3803, 0.7389], ["La", 0.3976, 0.7768, 0.845], ["La", 0.6637, 0.5099, 0.6153], ["N", 0.7718, 0.508, 0.9483], ["N", 0.9412, 0.5599, 0.5785], ["O", 0.3309, 0.9237, 0.8015], ["Be", 0.8673, 0.5976, 0.834], ["La", 0.5343, 0.5882, 0.9137], ["La", 0.2455, 0.0428, 0.5235], ["O", 0.4094, 0.9174, 0.7307], ["O", 0.3689, 0.8164, 0.6357], ["La", 0.4576, 0.8729, 0.5711], ["La", 0.7687, 0.7996, 0.8509], ["O", 0.1266, 0.6601, 0.4492], ["N", 0.527, 0.2901, 0.9441], ["O", 0.9556, 0.2016, 0.8356], ["O", 0.9989, 0.27, 0.6725], ["O", 0.6205, 0.1757, 0.5443], ["N", 0.9673, 0.862, 0.7031], ["La", 0.6157, 0.4228, 0.5101], ["La", 0.7743, 0.0514, 0.9046], ["La", 0.5301, 0.2997, 0.8748], ["La", 0.9287, 0.0527, 0.6749], ["N", 0.9794, 0.7303, 0.9493], ["La", 0.4275, 0.6656, 0.493], ["N", 0.1508, 0.5863, 0.974], ["La", 0.3473, 0.1941, 0.8046], ["N", 0.6123, 0.647, 0.98], ["La", 0.2998, 0.3851, 0.5162], ["Be", 0.4324, 0.0789, 0.6151], ["Be", 0.1141, 0.2185, 0.6698], ["O", 0.0069, 0.3175, 0.5778], ["O", 0.4504, 0.4868, 0.6374], ["La", 0.7856, 0.7373, 0.9494], ["O", 0.9281, 0.1787, 0.7394], ["O", 0.9555, 0.3047, 0.9613], ["O", 0.7216, 0.7031, 0.6148], ["O", 0.8699, 0.3979, 0.8939], ["O", 0.2219, 0.4219, 0.7938], ["La", 0.4774, 0.577, 0.7006], ["N", 0.1606, 0.6745, 0.5773], ["O", 0.2239, 0.3272, 0.5752], ["Be", 0.5031, 0.0063, 0.8768], ["O", 0.7824, 0.3868, 0.6399], ["N", 0.2386, 0.2112, 0.7533], ["Be", 0.7869, 0.2855, 0.6661], ["O", 0.447, 0.1187, 0.8726], ["O", 0.2217, 0.2826, 0.6674], ["La", 0.3131, 0.6235, 0.6183], ["O", 0.096, 0.521, 0.8874], ["La", 0.3585, 0.3077, 0.6195], ["O", 0.9074, 0.8752, 0.8858], ["O", 0.8015, 0.3168, 0.7122], ["Be", 0.1137, 0.7918, 0.561], ["O", 0.1183, 0.0943, 0.6751], ["O", 0.8273, 0.9232, 0.9636], ["O", 0.8526, 0.6156, 0.8848], ["O", 0.7275, 0.2185, 0.7767], ["La", 0.5778, 0.3256, 0.7463], ["Be", 0.2098, 0.9716, 0.7961], ["N", 0.2957, 0.2089, 0.4857], ["O", 0.3554, 0.0897, 0.6518], ["O", 0.1539, 0.5186, 0.6612], ["N", 0.7702, 0.2924, 0.4992], ["O", 0.4392, 0.4724, 0.4752], ["O", 0.0477, 0.9814, 0.4874], ["N", 0.127, 0.9273, 0.7632], ["O", 0.1225, 0.1331, 0.5626], ["La", 0.9856, 0.4409, 0.6313], ["O", 0.5224, 0.9868, 0.6205], ["O", 0.3125, 0.0165, 0.9601], ["La", 0.262, 0.443, 0.9096], ["O", 0.9926, 0.0784, 0.9026], ["La", 0.6837, 0.0711, 0.6048], ["N", 0.632, 0.9669, 0.8703], ["O", 0.4984, 0.328, 0.8064], ["O", 0.3344, 0.8182, 0.458], ["Be", 0.1415, 0.5837, 0.4861], ["O", 0.9051, 0.4887, 0.8105], ["N", 0.7131, 0.2226, 0.8816], ["O", 0.4324, 0.6521, 0.7631], ["O", 0.4104, 0.421, 0.7339], ["La", 0.7432, 0.3063, 0.9445], ["N", 0.1957, 0.8672, 0.687], ["La", 0.0548, 0.7213, 0.8857], ["Be", 0.0961, 0.9017, 0.7155], ["N", 0.7962, 0.7885, 0.4855], ["N", 0.1671, 0.8785, 0.9063], ["O", 0.0952, 0.6607, 0.7486], ["N", 0.4714, 0.9746, 0.4998], ["O", 0.4179, 0.4559, 0.8756], ["Be", 0.2561, 0.6596, 0.5456], ["O", 0.7188, 0.9051, 0.644], ["O", 0.5077, 0.1924, 0.6076], ["Be", 0.0311, 0.6483, 0.5672], ["O", 0.353, 0.0414, 0.5785], ["Be", 0.9526, 0.291, 0.7132], ["O", 0.3502, 0.4349, 0.975], ["Be", 0.2943, 0.7986, 0.6713], ["La", 0.2188, 0.4014, 0.7172], ["La", 0.0179, 0.9388, 0.948], ["O", 0.7721, 0.1628, 0.6562], ["Be", 0.5746, 0.8703, 0.8972], ["O", 0.9893, 0.9934, 0.6175], ["Be", 0.4452, 0.9526, 0.7735], ["N", 0.9912, 0.7715, 0.5424], ["N", 0.4458, 0.9091, 0.9018], ["La", 0.993, 0.0087, 0.8405], ["N", 0.0422, 0.4978, 0.4885], ["O", 0.6581, 0.1092, 0.4626], ["Be", 0.5302, 0.2377, 0.5669], ["N", 0.6018, 0.7269, 0.6991], ["N", 0.7101, 0.5131, 0.5538], ["O", 0.1644, 0.9055, 0.5619], ["O", 0.3101, 0.6818, 0.6889], ["O", 0.6718, 0.4842, 0.8723]]}, "definitions": "The barrier for holes is the channel's valence edge less the insulator's, and that for electrons is the insulator's conduction edge less the channel's. By our own rule, the glass's valence edge passes over one filled level for every 20 anions, which in oxides usually puts it 0.2 to 0.7 eV under the highest, and with nitrogen can put it further. Its conduction edge passes over up to as many empty levels that are spread over fewer than ten atoms.", "run_times": ["r²SCAN and HSE06 on the channel's crystal in our DFT code (8 atoms): 64 s on 16 vCPUs (AMD EPYC).", "melt, quench and vibrations of the glass with PET-MAD, 6 runs (102 atoms): 1,011 to 2,398 s each on 4 vCPUs (AMD EPYC, Intel Xeon).", "r²SCAN relaxation of the glass in our DFT code, 6 runs (102 atoms): 305 to 897 s each on 16 vCPUs (Intel Xeon).", "levels of the glass in our DFT code, once with HSE06 and twice with dielectric-dependent PBE0, 6 runs (102 atoms): 375 to 579 s each on 16 vCPUs (Intel Xeon).", "melt and quench of the insulator on the channel with PET-MAD, 10 runs (257 atoms): 570 to 1,571 s each on 16 vCPUs (AMD EPYC).", "r²SCAN relaxation of the stack in our DFT code, 10 runs (257 atoms): 537 to 1,566 s each on 16 vCPUs (AMD EPYC, Intel Xeon)."]}